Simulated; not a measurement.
{"formula": "Cs3FeO3", "space_group": "P2_1/c", "property": "relaxed structure and formation energy", "method": {"name": "r²SCAN+U (U = 2.5 eV on Fe)", "program": "dft", "known_error": "On oxides and halides with a U in our tests, it missed measured formation enthalpies by 0.03 eV per atom and volumes by 1% on average. Its competing phases and elements may have used any of our builds. Put on one zero, their energies agreed within 0.13 meV per atom in nine of ten, but about one magnetic run in fifty ended in another state."}, "notes": ["The hull is built from a list of measured and predicted phases of these elements, in the same method. Most of those were relaxed by a learned potential and then loosely by DFT, which in a few left the potential's cell as it was.", "The energies of the metals with a U, and of O₂, F₂ and Cl₂, each have a shift that is fitted to measured formation enthalpies.", "A label such as Cs1 counts that element's sites, in the structure's order.", "The formation energy is relative to bcc Cs, Fe's fitted energy and O₂'s fitted energy.", "In our tests on oxides, the gap in r²SCAN with a U missed measured ones by 0.5 eV on average, and was about as often too wide as too narrow.", "r²SCAN+U can choose the wrong magnetic order, or give one to a crystal that really has none."], "values": {"formation_energy_eV_per_atom": -1.576, "energy_above_hull_meV_per_atom": 0, "band_gap_eV": 2.73, "gap_is_direct": false, "least_direct_gap_eV": 2.75, "density_g_per_cm3": 5.0, "volume_Å3_per_atom": 23.86, "magnetic_order": "antiferromagnetic", "kind_of_order_is_decided_in_this_method": true, "net_moment_μB_per_formula_unit": 0.0, "dimensions_of_bonding": 3, "is_polar": false, "nearest_neighbours_Å": {"Fe–O": 1.86, "Cs–O": 2.84}, "neighbours": {"Cs1": "6 O at 2.84 to 3.53 Å and 2 Fe at 3.47 and 3.54 Å [1 more O at 4.03 Å]", "Cs2": "5 O at 2.91 to 3.54 Å", "Cs3": "5 O at 2.90 to 3.18 Å", "Fe": "4 O (1 at 1.86, 1 at 1.87 and 2 at 1.96 Å) [FeO₄ tetrahedron, angles 90 to 117°]", "O1": "2 Fe at 1.96 Å (90° apart) and 5 Cs at 2.96 to 3.53 Å", "O2": "1 Fe at 1.87 Å and 5 Cs at 2.84 to 3.18 Å", "O3": "1 Fe at 1.86 Å and 6 Cs at 2.96 to 3.54 Å"}, "shortest_distances_of_other_pairs_Å": {"Fe–Fe": 2.77, "Cs–Cs": 3.58}, "lowest_mixture_of_other_formulas": [{"formula": "Cs8Fe2O7", "space_group": "P2_1/c", "share_of_atoms": 0.607, "formation_energy_eV_per_atom": -1.517, "structure_is_from": "the Materials Project"}, {"formula": "Cs4Fe2O5", "space_group": "C2/c", "share_of_atoms": 0.393, "formation_energy_eV_per_atom": -1.657, "structure_is_from": "the Materials Project"}], "energy_above_that_mixture_meV_per_atom": -5}, "structure": {"cell": {"a": 7.324, "b": 12.147, "c": 7.795, "beta": 105.61}, "sites": [["Cs", "4e", 0.0276, 0.2459, 0.3909], ["Cs", "4e", 0.334, 0.0082, 0.6312], ["Cs", "4e", 0.4475, 0.7072, 0.5013], ["Fe", "4e", 0.1584, 0.0103, 0.1433], ["O", "4e", 0.1142, 0.5318, 0.3924], ["O", "4e", 0.2613, 0.6073, 0.7924], ["O", "4e", 0.2982, 0.1382, 0.2168]], "relaxed_in": "r²SCAN+U (U = 2.5 eV on Fe)", "before_relaxation": {"source": "a calculated one from the Materials Project", "space_group": "P2_1/c", "cell": {"a": 7.302, "b": 12.126, "c": 7.755, "beta": 104.74}, "sites": [["Cs", "4e", 0.0218, 0.2441, 0.4128], ["Cs", "4e", 0.3351, 0.0092, 0.6326], ["Cs", "4e", 0.4544, 0.7051, 0.4978], ["Fe", "4e", 0.156, 0.0086, 0.1501], ["O", "4e", 0.1185, 0.5323, 0.3977], ["O", "4e", 0.2524, 0.6107, 0.7967], ["O", "4e", 0.2958, 0.1351, 0.2305]]}}, "notes_on_the_results": {"notes": ["DFT reaches this structure both by itself and after a learned potential has taken the relaxation's first steps. No distortion of lower symmetry was looked for, except any that an order of spins or orbitals brings, so the crystal may be unstable against one.", "Through its 4 O, Fe shares an edge with 1 Fe. That count leaves out Cs.", "Another structure of this formula, one built by analogy with a form of Rb₃FeO₃, in space group C2/m, lies 4 meV per atom above the crystal, which counts as a tie, and its volume is about 2% smaller.", "The relaxed crystal is itself among the listed phases, one from the Materials Project, and the Materials Project or the COD lists a sample in its space group.", "Occupations of the d shells' natural orbitals, out of 1 for each spin, with U = 2.5 eV on Fe: Fe, majority 1.00 × 2, 0.99 × 3 and minority 0.25, 0.23, 0.22, 0.15, 0.12.", "The band gap is indirect, from the zone-boundary point k = (0.5, 0.5, −0.5) to Γ. The least direct gap lies at Γ. Here k is in the reciprocal axes of the conventional cell."]}, "run_times": {"relaxation_and_ground_state": ["The learned potential PET-OMat, first guess at the structure, which DFT may not use (28 atoms): 17 s on 4 vCPUs (AMD EPYC).", "r²SCAN+U single point, 21 runs (spin-polarised): from 12 s (28 atoms, 12 k-points) to 57 s (28 atoms, 60 k-points) on 16 vCPUs (AMD EPYC), summing to 7.6 min.", "r²SCAN+U single point (28 atoms, 20 k-points, light settings): 31 s on 4 vCPUs (AMD EPYC).", "r²SCAN+U relaxation, 3 runs (28 atoms, spin-polarised): from 34 s (12 k-points, 5 steps) to 62 s (20 k-points, 5 steps) on 16 vCPUs (AMD EPYC), summing to 2.2 min.", "r²SCAN+U single point with band energies, 2 runs (28 atoms, 60 k-points, spin-polarised): 78 s (bands at 15 k-points) and 2.4 min (bands at 69 k-points) on 16 vCPUs (AMD EPYC).", "Together these used 3.7 vCPU-hours."]}}